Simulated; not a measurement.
{"material": "amorphous SiO₂/largely crystalline HfO₂ with an oxide layer of 75% B and 25% La", "family": "dipole layers between amorphous silica and largely crystalline hafnia", "design": {"dopant": "B", "codopant": "La", "share": 25}, "added_cations_1e14_per_cm2": {"B": 5.44, "La": 1.81}, "method": "Learned potentials made this structure. NEP89 quenched the two films, and PET-MAD relaxed them, and then, with every mass set to 25 u, melted the middle of the stack at 5000 K, held it at 3200 K for 4.5 ps, cooled it to 1400 K in 9 ps and then to 100 K, and relaxed it. r²SCAN at 500 eV (PAW, Γ point, dipole correction) then relaxed it for up to 12 steps, towards 0.12 eV/Å. Atoms tagged 0 stayed where the potentials put them, and those tagged 2 moved as one body. The undoped stacks' and crystalline oxides' values were calculated beforehand in the DFT code, with the same PAW files. A threshold shift is the vacuum step of a blank, which is the same stack with a layer of HfO₂, less this stack's.", "check_against_measurements": "This method missed its check: for six elements, differences between mean shifts were 0.32 V off, where 0.25 was allowed and predicting no change gives 0.44. That supports a large change's direction, and not its size. The other quantities are unchecked.", "limits": "There is no silicon channel, gate metal or fixed charge, and the layer was put at the interface by hand. The potentials have no explicit long-range electrostatics. PET-MAD's energies favour large dipoles more than r²SCAN's do, so it probably exaggerates differences between layers. The slab's free faces can set its gap. The melt's height is fixed by an assumed volume for each oxide, which the added thickness mostly repeats.", "note": "This is one small glass. Its step scatters from glass to glass by 0.6 to 1.2 V, depending on the layer, so only the mean of many is a prediction. A state's shares are as the DFT code divides it among the atoms, and another division would give other shares.", "zero_of_the_shifts": "The blank only adds HfO₂ to HfO₂, which should shift nothing, yet its vacuum step lies 0.26 ± 0.05 V from that of the stack with no layer, for an unknown cause. So the zero of these shifts is unsure by about that much, and those from the blank were mostly more negative than the measured ones.", "threshold_shift_of_all_cells_V": {"mean": -0.348, "standard_error": 0.078, "cells": 126, "mean_from_the_stack_with_no_layer": -0.085}, "r2SCAN": {"vacuum_step_hafnia_less_silica_eV": -0.837, "slab_gap_eV": 4.117, "highest_filled_state_shares": {"Si": 0.0, "O": 0.95, "Hf": 0.05, "B": 0.0, "La": 0.0}, "lowest_empty_state_shares": {"Si": 0.0, "O": 0.41, "Hf": 0.52, "B": 0.01, "La": 0.07}, "threshold_shift_V": -0.567, "largest_force_left_eV_per_angstrom": 0.042, "dopants": {"B": {"effective_coordination_number": 2.8, "oxygen_bond_angstrom": 1.351, "share_of_its_oxygens_on_Si": 0.25, "share_of_its_oxygens_on_Hf": 0.5}, "La": {"effective_coordination_number": 6.34, "oxygen_bond_angstrom": 2.491, "share_of_its_oxygens_on_Si": 0.17, "share_of_its_oxygens_on_Hf": 0.5}}, "Si_O_Si_bridges": 45, "oxygens_on_one_Si": 6, "O_O_bonds": 0}, "structure_from_the_learned_potentials": {"cell_angstrom": [10.5, 10.5, 29.0], "elements": "Si O Si O O Si Si O Si O O O O Si O Si O O O O Si O Si O O Si Si Si O O O O Si O O Si O O O Si O O O Si O Si O O O O O O O Si Si O O O O O O O Si Si Si O Si O O Si O O O Hf O O O Hf Hf O Hf O O O O O O O O O O Hf O O O Hf O O O Hf O O O O O Hf O O O Hf O Hf O Hf Hf O Hf O O O O O Hf Hf O Hf Hf O O O Hf O Hf Hf O O Hf O O O Hf O Hf Hf B O O B B La B O B B O O O O O O La O O O", "tags": "00001100011011111111101000011110101011010100110101001100111000000000110012211121221212212221111111212211222122122122121112221111221221122122211111111111111111111111", "positions_angstrom": [[4.75, 7.036, 8.763], [2.42, 5.132, 6.017], [0.911, 1.338, 6.282], [9.968, 1.146, 5.513], [8.059, 1.101, 12.593], [7.359, 5.692, 9.43], [4.015, 5.354, 6.395], [6.361, 6.863, 8.973], [9.177, 10.267, 5.946], [10.136, 8.099, 9.825], [2.073, 4.668, 12.63], [8.077, 5.046, 8.116], [10.384, 2.187, 12.574], [4.139, 0.786, 11.306], [6.399, 4.745, 10.329], [1.482, 6.212, 12.731], [3.005, 4.384, 10.285], [8.859, 8.376, 12.001], [4.587, 0.935, 9.729], [2.119, 8.677, 9.616], [1.6, 4.597, 9.532], [4.184, 5.686, 8.004], [3.045, 8.369, 10.912], [8.884, 2.545, 8.228], [4.571, 6.675, 5.607], [6.017, 2.934, 6.37], [1.333, 4.062, 6.611], [7.436, 1.886, 11.283], [2.448, 7.396, 12.076], [8.321, 8.271, 14.318], [3.288, 9.886, 11.464], [9.097, 10.41, 7.586], [10.092, 2.531, 10.987], [2.568, 8.235, 5.626], [3.378, 2.196, 11.789], [8.727, 3.839, 7.255], [9.228, 1.289, 15.029], [7.088, 1.123, 9.883], [7.56, 3.459, 6.165], [9.528, 7.258, 11.06], [10.188, 4.301, 6.618], [6.195, 2.734, 11.867], [1.618, 2.688, 5.776], [0.97, 7.788, 8.979], [1.264, 6.17, 9.237], [9.073, 1.983, 13.581], [4.386, 8.223, 7.703], [8.549, 3.044, 10.958], [6.209, 0.022, 7.622], [10.012, 1.138, 10.084], [0.701, 8.116, 7.444], [10.209, 9.089, 5.426], [0.494, 3.715, 10.361], [3.237, 3.87, 11.798], [6.171, 10.5, 5.992], [0.667, 1.459, 7.882], [8.46, 6.236, 10.453], [4.585, 4.603, 12.312], [4.258, 7.5, 10.243], [5.818, 1.536, 5.531], [7.659, 10.104, 5.416], [1.819, 3.884, 8.132], [4.148, 8.184, 6.08], [5.887, 1.155, 8.732], [1.2, 8.951, 6.14], [4.926, 4.071, 5.978], [9.696, 1.158, 8.472], [5.078, 9.391, 5.491], [0.09, 6.348, 11.876], [6.103, 4.341, 11.858], [1.77, 10.483, 6.152], [5.759, 2.565, 7.941], [6.58, 7.895, 19.973], [4.266, 2.478, 23.16], [0.266, 9.482, 21.571], [4.402, 3.778, 19.314], [4.657, 1.366, 17.471], [4.468, 9.136, 19.847], [6.932, 7.728, 22.057], [4.027, 0.712, 19.81], [4.269, 5.977, 23.158], [3.123, 0.729, 23.581], [7.149, 10.35, 16.826], [5.565, 7.727, 23.529], [8.466, 3.467, 13.894], [0.268, 5.98, 21.571], [5.517, 9.481, 21.573], [3.967, 7.179, 19.333], [0.313, 4.228, 23.526], [8.042, 2.478, 21.768], [8.045, 5.979, 21.766], [0.41, 9.473, 19.321], [0.865, 10.469, 17.335], [6.606, 5.638, 17.886], [7.006, 5.135, 12.978], [5.17, 5.513, 19.452], [4.374, 8.097, 16.287], [9.175, 0.026, 18.581], [8.373, 4.229, 23.579], [7.531, 9.257, 18.748], [5.514, 2.48, 21.572], [3.125, 7.729, 23.58], [1.555, 8.514, 16.195], [9.401, 8.068, 19.209], [0.263, 2.477, 21.568], [9.518, 2.477, 23.156], [3.122, 4.229, 23.584], [6.666, 8.88, 12.71], [5.564, 4.228, 23.529], [9.521, 9.478, 23.159], [6.812, 0.538, 19.91], [9.517, 5.977, 23.156], [0.316, 0.73, 23.528], [5.53, 2.069, 19.278], [1.681, 4.229, 22.055], [2.795, 9.48, 21.769], [2.832, 7.46, 17.572], [5.517, 5.978, 21.572], [3.773, 5.514, 17.37], [7.11, 2.423, 17.774], [1.082, 6.41, 17.672], [8.375, 0.73, 23.583], [4.268, 9.479, 23.158], [6.931, 0.729, 22.058], [1.879, 2.665, 18.029], [0.074, 6.166, 19.424], [8.628, 1.193, 16.978], [1.464, 4.497, 19.953], [2.792, 2.48, 21.77], [2.795, 5.978, 21.769], [2.724, 0.97, 18.169], [5.565, 0.73, 23.53], [1.681, 0.728, 22.054], [8.11, 4.065, 18.43], [9.506, 4.376, 19.776], [8.043, 9.479, 21.775], [1.683, 7.729, 22.055], [1.315, 7.713, 19.995], [8.374, 7.726, 23.583], [0.315, 7.73, 23.527], [6.93, 4.229, 22.055], [6.799, 4.122, 19.949], [5.048, 10.126, 16.417], [0.495, 2.854, 19.408], [7.9, 4.701, 13.985], [1.132, 6.453, 14.266], [5.469, 9.354, 18.236], [1.736, 9.824, 16.473], [5.864, 9.942, 13.16], [6.231, 7.232, 14.9], [7.667, 6.497, 17.611], [8.119, 5.565, 15.001], [4.352, 5.245, 16.271], [8.01, 8.556, 13.04], [7.533, 7.728, 17.103], [1.243, 0.826, 19.872], [5.543, 9.917, 14.477], [2.907, 0.026, 16.222], [9.632, 2.77, 17.836], [5.394, 0.375, 12.279], [10.088, 7.034, 15.691], [8.916, 5.888, 17.743], [2.674, 9.28, 18.641], [4.984, 5.134, 15.205]]}, "structure_after_r2SCAN": {"cell_angstrom": [10.5, 10.5, 29.0], "elements": "Si O Si O O Si Si O Si O O O O Si O Si O O O O Si O Si O O Si Si Si O O O O Si O O Si O O O Si O O O Si O Si O O O O O O O Si Si O O O O O O O Si Si Si O Si O O Si O O O Hf O O O Hf Hf O Hf O O O O O O O O O O Hf O O O Hf O O O Hf O O O O O Hf O O O Hf O Hf O Hf Hf O Hf O O O O O Hf Hf O Hf Hf O O O Hf O Hf Hf O O Hf O O O Hf O Hf Hf B O O B B La B O B B O O O O O O La O O O", "tags": "00001100011011111111101000011110101011010100110101001100111000000000110012211121221212212221111111212211222122122122121112221111221221122122211111111111111111111111", "positions_angstrom": [[4.75, 7.036, 8.763], [2.42, 5.132, 6.017], [0.911, 1.338, 6.282], [9.968, 1.146, 5.513], [8.074, 1.112, 12.545], [7.347, 5.681, 9.423], [4.015, 5.354, 6.395], [6.361, 6.863, 8.973], [9.177, 10.267, 5.946], [10.106, 8.049, 9.774], [2.063, 4.638, 12.6], [8.077, 5.046, 8.116], [10.388, 2.251, 12.522], [4.126, 0.781, 11.25], [6.363, 4.716, 10.269], [1.474, 6.181, 12.697], [3.001, 4.368, 10.263], [8.978, 8.37, 12.0], [4.555, 0.932, 9.673], [2.091, 8.699, 9.635], [1.602, 4.61, 9.519], [4.184, 5.686, 8.004], [3.033, 8.364, 10.911], [8.884, 2.545, 8.228], [4.571, 6.675, 5.607], [6.017, 2.934, 6.37], [1.333, 4.062, 6.611], [7.424, 1.893, 11.256], [2.449, 7.375, 12.064], [8.273, 8.387, 14.255], [3.301, 9.873, 11.467], [9.097, 10.41, 7.586], [10.075, 2.566, 10.943], [2.568, 8.235, 5.626], [3.372, 2.179, 11.756], [8.727, 3.839, 7.255], [9.276, 1.298, 14.925], [7.084, 1.122, 9.864], [7.56, 3.459, 6.165], [9.533, 7.224, 11.03], [10.188, 4.301, 6.618], [6.191, 2.738, 11.852], [1.618, 2.688, 5.776], [0.97, 7.788, 8.979], [1.309, 6.184, 9.21], [9.082, 2.023, 13.514], [4.386, 8.223, 7.703], [8.526, 3.058, 10.913], [6.209, 0.022, 7.622], [10.012, 1.15, 10.078], [0.701, 8.116, 7.444], [10.209, 9.089, 5.426], [0.462, 3.756, 10.316], [3.227, 3.849, 11.772], [6.171, 10.5, 5.992], [0.667, 1.459, 7.882], [8.419, 6.221, 10.479], [4.57, 4.597, 12.264], [4.241, 7.498, 10.234], [5.818, 1.536, 5.531], [7.659, 10.104, 5.416], [1.819, 3.884, 8.132], [4.148, 8.184, 6.08], [5.887, 1.155, 8.732], [1.2, 8.951, 6.14], [4.926, 4.071, 5.978], [9.696, 1.158, 8.472], [5.078, 9.391, 5.491], [0.116, 6.294, 11.79], [6.083, 4.337, 11.806], [1.77, 10.483, 6.152], [5.759, 2.565, 7.941], [6.538, 7.95, 19.722], [4.179, 2.564, 22.91], [0.178, 9.568, 21.321], [4.335, 3.884, 19.053], [4.594, 1.458, 17.218], [4.347, 9.26, 19.607], [6.845, 7.814, 21.807], [3.939, 0.817, 19.546], [4.181, 6.063, 22.908], [3.036, 0.815, 23.331], [7.082, 10.452, 16.626], [5.478, 7.813, 23.279], [8.43, 3.484, 13.843], [0.181, 6.066, 21.321], [5.429, 9.567, 21.323], [3.905, 7.279, 19.073], [0.226, 4.314, 23.276], [7.955, 2.564, 21.518], [7.957, 6.065, 21.516], [0.353, 9.564, 19.077], [0.793, 10.548, 17.073], [6.524, 5.741, 17.639], [6.999, 5.156, 12.883], [5.101, 5.621, 19.216], [4.344, 8.15, 16.069], [9.113, 0.121, 18.398], [8.285, 4.314, 23.329], [7.459, 9.34, 18.538], [5.426, 2.566, 21.322], [3.037, 7.815, 23.33], [1.514, 8.592, 15.949], [9.348, 8.163, 18.944], [0.176, 2.563, 21.318], [9.43, 2.563, 22.906], [3.034, 4.315, 23.334], [6.744, 8.921, 12.508], [5.476, 4.313, 23.278], [9.433, 9.563, 22.909], [6.724, 0.629, 19.666], [9.43, 6.063, 22.906], [0.229, 0.815, 23.278], [5.459, 2.176, 19.022], [1.594, 4.315, 21.805], [2.707, 9.565, 21.519], [2.77, 7.532, 17.325], [5.429, 6.064, 21.322], [3.662, 5.579, 17.109], [7.044, 2.516, 17.558], [1.014, 6.495, 17.454], [8.287, 0.816, 23.333], [4.181, 9.565, 22.908], [6.844, 0.814, 21.808], [1.798, 2.76, 17.759], [-0.005, 6.254, 19.194], [8.572, 1.27, 16.818], [1.392, 4.585, 19.7], [2.704, 2.565, 21.52], [2.708, 6.063, 21.519], [2.644, 1.073, 17.897], [5.477, 0.816, 23.28], [1.593, 0.814, 21.804], [8.038, 4.163, 18.207], [9.427, 4.458, 19.554], [7.956, 9.565, 21.525], [1.596, 7.814, 21.805], [1.245, 7.796, 19.756], [8.287, 7.812, 23.333], [0.228, 7.816, 23.277], [6.843, 4.314, 21.805], [6.718, 4.22, 19.707], [5.0, 10.205, 16.209], [0.432, 2.95, 19.155], [7.89, 4.735, 13.892], [1.112, 6.433, 14.214], [5.387, 9.436, 18.017], [1.68, 9.905, 16.221], [5.914, 9.94, 12.989], [6.172, 7.281, 14.724], [7.59, 6.595, 17.399], [8.119, 5.63, 14.874], [4.289, 5.258, 16.054], [8.05, 8.612, 12.954], [7.466, 7.826, 16.887], [1.181, 0.924, 19.613], [5.543, 9.868, 14.283], [2.855, 0.103, 15.972], [9.559, 2.874, 17.61], [5.448, 0.386, 12.126], [10.023, 7.134, 15.564], [8.838, 5.995, 17.556], [2.586, 9.366, 18.393], [4.99, 5.129, 15.034]]}, "run_times": ["melt and quench of 2 cells with the learned potential PET-MAD, 64 runs (164 atoms): 2,804 to 8,060 s each on 4 vCPUs (AMD EPYC, Intel Xeon).", "r²SCAN relaxation, 128 runs (164 atoms): 140 to 1,223 s each on 16 vCPUs (AMD EPYC, Intel Xeon).", "HSE06 single point, 4 runs (164 atoms): 433 to 554 s each on 16 vCPUs (AMD EPYC)."]}